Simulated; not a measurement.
{"formula": "ScHfIr", "space_group": "Pnma", "property": "relaxed structure and formation energy", "method": {"name": "r²SCAN", "program": "dft", "known_error": "On alloys and other crystals with few anions or none in our tests, it missed measured formation enthalpies by 0.05 eV per atom and volumes by 1.5% on average. Its competing phases and elements may have used any of our builds. Put on one zero, their energies agreed within 0.13 meV per atom in nine of ten, but about one magnetic run in fifty ended in another state."}, "notes": ["A learned potential took the relaxation's first steps, and DFT finished it. No distortion of lower symmetry was looked for, except any that an order of spins or orbitals brings, so the crystal may be unstable against one.", "The values with spin–orbit coupling rest on a further run, with no atom moved. All the others leave it out.", "The hull is built from a list of measured and predicted phases of these elements, in the same method. Most of those were relaxed by a learned potential and then loosely by DFT, which in a few left the potential's cell as it was.", "In our tests the cohesive energies of 22 transition metals missed by 0.4 eV per atom on average, and a compound carries its elements' errors in proportion.", "The states at the Fermi level are averaged over about 0.1 eV.", "The formation energy is relative to hcp Sc (ferromagnetic in r²SCAN, unlike the real metal; the moments lower that metal by about 40 meV per Sc atom), hcp Hf and fcc Ir.", "Our list of phases has no other structure of this formula, so none was compared."], "structure": {"cell": {"a": 6.654, "b": 4.494, "c": 8.03}, "sites": [["Sc", "4c", 0.011, 0.25, 0.1759], ["Hf", "4c", 0.1473, 0.25, 0.5788], ["Ir", "4c", 0.253, 0.25, 0.9116]], "relaxed_in": "r²SCAN", "before_relaxation": {"source": "a guess, made by putting other elements into another crystal's structure, and relaxing or resizing it with learned potentials", "space_group": "Pnma", "cell": {"a": 6.623, "b": 4.517, "c": 7.983}, "sites": [["Sc", "4c", 0.0107, 0.25, 0.1788], ["Hf", "4c", 0.1489, 0.25, 0.5825], ["Ir", "4c", 0.254, 0.25, 0.9124]]}}, "values": {"formation_energy_eV_per_atom": -0.871, "energy_above_hull_meV_per_atom": 0, "cohesive_energy_eV_per_atom": 6.71, "band_gap_eV": 0.0, "states_at_fermi_level_per_eV_per_atom": 0.88, "unenhanced_sommerfeld_coefficient_mJ_per_K2_per_mol_of_atoms": 2.08, "density_g_per_cm3": 11.5, "volume_Å3_per_atom": 20.01, "magnetic_order": "none", "formation_energy_with_spin_orbit_eV_per_atom": -0.875, "band_gap_with_spin_orbit_eV": 0.0, "states_at_fermi_level_with_spin_orbit_per_eV_per_atom": 0.88, "dimensions_of_bonding": 3, "is_polar": false, "nearest_neighbours_Å": {"Hf–Ir": 2.62, "Sc–Ir": 2.66}, "neighbours": {"Sc": "5 Ir (1 at 2.66, 2 at 2.94 and 2 at 3.33 Å), 6 Hf (3 at 3.17, 2 at 3.29 and 1 at 3.36 Å) and 4 Sc (2 at 3.53 and 2 at 3.61 Å)", "Hf": "4 Ir (1 at 2.62, 2 at 2.70 and 1 at 2.76 Å), 6 Sc (3 at 3.17, 2 at 3.29 and 1 at 3.36 Å) and 2 Hf at 3.24 Å", "Ir": "4 Hf (1 at 2.62, 2 at 2.70 and 1 at 2.76 Å) and 5 Sc (1 at 2.66, 2 at 2.94 and 2 at 3.33 Å)"}, "lowest_mixture_of_other_formulas": [{"formula": "ScHf3Ir2", "space_group": "Pmc2_1", "share_of_atoms": 0.564, "formation_energy_eV_per_atom": -0.844, "structure_is_from": "Alexandria"}, {"formula": "Sc11Ir4", "space_group": "Fm-3m", "share_of_atoms": 0.256, "formation_energy_eV_per_atom": -0.746, "structure_is_from": "the Materials Project"}, {"formula": "Sc2Hf2Ir3", "space_group": "R-3m", "share_of_atoms": 0.179, "formation_energy_eV_per_atom": -1.031, "structure_is_from": "Alexandria"}], "energy_above_that_mixture_meV_per_atom": -19}, "notes_on_the_results": {"notes": ["The relaxed crystal is itself among the listed phases, one built by analogy with a form of HfZrIr.", "No lower state came from starting with parallel or opposed spins."]}, "run_times": {"relaxation_and_ground_state": ["The learned potential PET-MAD, first guess at the structure, which DFT may not use (12 atoms): 9 s on 4 vCPUs (AMD EPYC).", "r²SCAN single point, 15 runs (12 atoms): from 16 s (144 k-points, light settings) to 48 s (144 k-points, spin-polarised, light settings) on 4 vCPUs (AMD EPYC), summing to 8.8 min.", "r²SCAN single point, 3 runs (spin-polarised, light settings): from 15 s (12 atoms, 144 k-points) to 40 s (24 atoms, 72 k-points) on 16 vCPUs (AMD EPYC), summing to 93 s.", "r²SCAN relaxation (12 atoms, 160 k-points, 5 steps): 14 s on 16 vCPUs (AMD EPYC).", "r²SCAN single point with band energies (12 atoms, 200 k-points, bands at 176 k-points): 19 s on 16 vCPUs (AMD EPYC).", "r²SCAN single point with density of states (12 atoms, 108 k-points, 864-point k-mesh for the density of states): 17 s on 16 vCPUs (AMD EPYC).", "r²SCAN+SOC single point with density of states (12 atoms, 108 k-points, 864-point k-mesh for the density of states): 50 s on 16 vCPUs (AMD EPYC).", "Together these used 87 vCPU-minutes."]}}